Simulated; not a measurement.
{"title": "The resistivity that IrAl's own point defects add", "method": "Plane-wave PAW DFT, at 570 eV with a Fermi–Dirac smearing of 0.1 eV. In a small cell of 64 sites, r²SCAN relaxed each defect from one or more shaken starts with no symmetry, and the lowest end was searched for lower electronic and magnetic states in each functional but LAK, which is run without spin, and only where r²SCAN finds no moment. A moment that gains under 0.01 eV is dropped. That form, and up to two within 0.2 eV of it, were then relaxed with their symmetry held in a large cell of 216 sites at the crystal's own lattice, which chose between them. The resistivity is that of a lone defect in the infinite metal, to all orders in the large cell's self-consistent potential (on 4×4×4 k-points), and is averaged over its equivalent sites and orientations. One at.% is one defect for each 100 of the crystal's atoms. PBEsol, RPBE and LAK take the same structure, scaled to their own volume of the crystal. It's the cold, dilute limit, with no phonons, clusters or Kondo effect, and with no spin–orbit coupling unless that is named.", "our tests": "In our r²SCAN tests on about ten symmetric defects in six good metals, a denser mesh or a smearing of 0.04 eV changed the resistivity by at most 2%, and a cell of half the size by at most 4% (or 5% for one very weak scatterer). On 28 impurities' places, about twice as many fresh starts of the same kinds found nothing lower by more than about 0.01 eV, but other kinds of start often did. The functionals' spread is no bound on the error.", "lab check": "This method passed its lab check on elemental metals. The main method differed from the measured residual resistivities of 67 solutes and vacancies, in 12 elemental metals, by 30% on average, where our limit for passing is 35%. The 6 vacancies were off by a factor of 1.6 on average (5 too high), and the 12 solutes in cobalt by a factor of 1.6 on average (11 too low). The worst was a magnetic solute, too low by a factor of 4.9 in r²SCAN, but within a quarter in three other functionals. The main method differed from 6 less certain values, among them Ru's only two, by a factor of 2.3 on average. We found no measurement for Rh, Ir or a compound.", "host": {"formula": "IrAl", "structure": "CsCl type", "space group": "Pm-3m (221)", "a, b and c in r²SCAN, Å": [2.994, 2.994, 2.994]}, "defects": [{"defect": "Ir begun between the sites, with a host atom displaced", "the added resistivity in the dilute limit, in µΩ·cm per at.%, as a mean over directions": {"r²SCAN": 76.4, "PBEsol": 71.1, "RPBE": 68.8, "LAK": 83.2}, "the methods' range, as % of their mean": 19, "that resistivity from the small cell, in r²SCAN": {"relaxed": 65.1, "relaxed, with spin–orbit coupling": 76.8}, "the relaxed defect, in r²SCAN": {"nearest atoms' distances from it, Å (and those of their sites in the perfect crystal)": ["2 Al at 2.22 (1.79)", "1 Ir at 2.27 (1.14)", "2 Ir at 2.54 (2.33)", "4 Al at 2.77 (2.83)"], "largest move of a host atom, Å": 1.14, "swelling of the crystal at a fixed number of sites, Å³, from the stress": 32.4, "Bader charge, e": -1.84, "host atoms' median Bader charges, e": {"Ir": -2.32, "Al": 2.33}}, "search": {"starts": 4, "of which ended in this form": 4}, "doubts": ["Some of these results are doubtful; see the notes after them."], "notes_on_the_results": {"doubts": ["A host atom has moved 1.14 Å from its site, so the name says only how the defect began, and the method is less reliable for it.", "Its r²SCAN energy of formation is about 1.1 eV lower than in the small cell, and so may not have converged.", "Spin–orbit coupling, which these values lack, raises the small cell's by 18%."]}}, {"defect": "Al begun between the sites, with a host atom displaced", "the added resistivity in the dilute limit, in µΩ·cm per at.%, as a mean over directions": {"r²SCAN": 26.8, "PBEsol": 26.9, "RPBE": 27.0, "LAK": 28.7}, "the methods' range, as % of their mean": 7, "that resistivity from the small cell, in r²SCAN": {"relaxed": 25.5, "relaxed, with spin–orbit coupling": 34.4}, "the relaxed defect, in r²SCAN": {"nearest atoms' distances from it, Å (and those of their sites in the perfect crystal)": ["1 Al at 2.21 (1.10)", "2 Ir at 2.23 (1.81)", "2 Al at 2.47 (2.35)", "4 Ir at 2.72 (2.82)"], "largest move of a host atom, Å": 1.1, "swelling of the crystal at a fixed number of sites, Å³, from the stress": 27.7}, "search": {"starts": 4, "of which ended in this form": 4}, "doubts": ["Some of these results are doubtful; see the notes after them."], "notes_on_the_results": {"doubts": ["A host atom has moved 1.10 Å from its site, so the name says only how the defect began, and the method is less reliable for it.", "Its r²SCAN energy of formation is about 1.2 eV lower than in the small cell, and so may not have converged.", "Spin–orbit coupling, which these values lack, raises the small cell's by 35%."]}}, {"defect": "a vacancy on the Ir site", "the added resistivity in the dilute limit, in µΩ·cm per at.%, as a mean over directions": {"r²SCAN": 6.58, "PBEsol": 6.07, "RPBE": 5.68, "LAK": 8.09}, "the methods' range, as % of their mean": 36, "that resistivity from the small cell, in r²SCAN": {"relaxed": 9.83, "with the host's atoms left on their sites": 21.5, "relaxed, with spin–orbit coupling": 16.6}, "the relaxed defect, in r²SCAN": {"nearest atoms' distances from the empty site, Å (and those of their sites in the perfect crystal)": ["8 Al at 2.45 (2.59)", "6 Ir at 3.02 (2.99)"], "largest move of a host atom, Å": 0.14, "swelling of the crystal at a fixed number of sites, Å³, from the stress": -6.2}, "search": {"starts": 1}, "doubts": ["Some of these results are doubtful; see the notes after them."], "notes_on_the_results": {"doubts": ["The small cell's value is 49% higher, so the large one's may not have converged.", "Its r²SCAN energy of formation is about 0.3 eV lower than in the small cell, and so may not have converged.", "Spin–orbit coupling, which these values lack, raises the small cell's by 69%."]}}, {"defect": "a vacancy on the Al site", "the added resistivity in the dilute limit, in µΩ·cm per at.%, as a mean over directions": {"r²SCAN": 7.14, "PBEsol": 6.44, "RPBE": 5.97, "LAK": 8.65}, "the methods' range, as % of their mean": 38, "that resistivity from the small cell, in r²SCAN": {"relaxed": 11.0, "with the host's atoms left on their sites": 14.9, "relaxed, with spin–orbit coupling": 13.2}, "the relaxed defect, in r²SCAN": {"nearest atoms' distances from the empty site, Å (and those of their sites in the perfect crystal)": ["8 Ir at 2.60 (2.59)", "6 Al at 2.93 (2.99)"], "largest move of a host atom, Å": 0.07, "swelling of the crystal at a fixed number of sites, Å³, from the stress": -7.9}, "search": {"starts": 1}, "doubts": ["Some of these results are doubtful; see the notes after them."], "notes_on_the_results": {"doubts": ["The small cell's value is 54% higher, so the large one's may not have converged.", "Its r²SCAN energy of formation is about 0.3 eV lower than in the small cell, and so may not have converged.", "Spin–orbit coupling, which these values lack, raises the small cell's by 20%."]}}, {"defect": "Ir on the Al site", "the added resistivity in the dilute limit, in µΩ·cm per at.%, as a mean over directions": {"r²SCAN": 35.1, "PBEsol": 32.9, "RPBE": 32.1, "LAK": 41.4}, "the methods' range, as % of their mean": 26, "that resistivity from the small cell, in r²SCAN": {"relaxed": 50.8, "with the host's atoms left on their sites": 41.5, "relaxed, with spin–orbit coupling": 71.3}, "the relaxed defect, in r²SCAN": {"nearest atoms' distances from it, Å (and those of their sites in the perfect crystal)": ["8 Ir at 2.66 (2.59)", "6 Al at 2.95 (2.99)"], "largest move of a host atom, Å": 0.07, "swelling of the crystal at a fixed number of sites, Å³, from the stress": 3.9, "Bader charge, e": -0.46, "host atoms' median Bader charges, e": {"Ir": -2.32, "Al": 2.33}}, "search": {"starts": 1}, "doubts": ["Some of these results are doubtful; see the notes after them."], "notes_on_the_results": {"doubts": ["The small cell's value is 45% higher, so the large one's may not have converged.", "Spin–orbit coupling, which these values lack, raises the small cell's by 40%.", "In r²SCAN, PBEsol, RPBE and LAK the program warns that the defect's disturbance fills the supercell."]}}, {"defect": "Al on the Ir site", "the added resistivity in the dilute limit, in µΩ·cm per at.%, as a mean over directions": {"r²SCAN": 9.96, "PBEsol": 9.81, "RPBE": 9.91, "LAK": 9.72}, "the methods' range, as % of their mean": 2, "that resistivity from the small cell, in r²SCAN": {"relaxed": 10.0, "with the host's atoms left on their sites": 14.1, "relaxed, with spin–orbit coupling": 14.6}, "the relaxed defect, in r²SCAN": {"nearest atoms' distances from it, Å (and those of their sites in the perfect crystal)": ["8 Al at 2.64 (2.59)", "6 Ir at 2.94 (2.99)"], "largest move of a host atom, Å": 0.05, "swelling of the crystal at a fixed number of sites, Å³, from the stress": 2.7, "Bader charge, e": 1.58, "host atoms' median Bader charges, e": {"Ir": -2.33, "Al": 2.33}}, "search": {"starts": 1}, "doubts": ["Some of these results are doubtful; see the notes after them."], "notes_on_the_results": {"doubts": ["Spin–orbit coupling, which these values lack, raises the small cell's by 46%."]}}], "off its composition": {"about": "The host's chemical potentials are those of dilute vacancies and antisites (and of any self-interstitials that were calculated) at a low temperature. An excess is held by the commonest of them, as long as that has under 2% of its sites at 400 °C. Near that limit, or near a switch, several defects share it. In our tests the given value was then up to 45% off at that limit, and up to severalfold or more at a switch. No second phase is allowed for, so a real compound may not get that far off its composition. In r²SCAN and RPBE the cold crystal gains energy by forming two sorts of these defects together, at its exact composition, so the dilute model gives no energies or carriers of an excess there. The real crystal may be rich in them, or that may be the calculation's error. In PBEsol one defect would take over 2% of its sites at 400 °C even at the exact composition, so the dilute model is doubtful.", "energies of formation at the exact composition, eV": {"Ir begun between the sites, with a host atom displaced": {"PBEsol": 8.2}, "Al begun between the sites, with a host atom displaced": {"PBEsol": 8.99}, "a vacancy on the Ir site": {"PBEsol": 0.08}, "a vacancy on the Al site": {"PBEsol": 0.08}, "Ir on the Al site": {"PBEsol": 2.6}, "Al on the Ir site": {"PBEsol": 2.99}}, "an excess of Ir": {"is held by": {"PBEsol": "a vacancy on the Al site"}, "added resistivity in the dilute limit, µΩ·cm for each at.% more Ir": {"PBEsol": 12.9}}, "an excess of Al": {"is held by": {"PBEsol": "a vacancy on the Ir site"}, "added resistivity in the dilute limit, µΩ·cm for each at.% more Al": {"PBEsol": 12.1}}}, "series": ["The resistivity of compounds for wiring that are off their composition", "The resistivity of self-interstitials in conductors for wiring", "The resistivity of vacancies in conductors for wiring", "The resistivity of antisites in conductors for wiring"], "structures, in r²SCAN": {"crystal": {"primitive vectors, Å": [[2.9939, 0.0, 0.0], [0.0, 2.9939, 0.0], [0.0, 0.0, 2.9939]], "atoms, Å": ["Ir 0 0 0", "Al 1.497 1.497 1.497"], "supercell, in primitive vectors": [[3, 3, 3], [-3, 3, -3], [-3, -3, 3]]}, "Ir begun between the sites, with a host atom displaced": {"place in the crystal, Å": [0.0, 0.805, 2.189], "nearest atoms, from there": ["Ir 0 0 0", "Al -1.898 0.821 -0.821", "Al 1.898 0.821 -0.821", "Ir 0 -1.608 1.608", "Ir 0 -0.851 -2.393", "Ir 0 2.393 0.851", "Al -1.464 0.649 2.258", "Al 1.464 0.649 2.258", "Al 1.464 -2.258 -0.649", "Al -1.464 -2.258 -0.649", "Ir 0 2.153 -2.153", "Ir 3.094 -0.804 0.804", "Ir -3.094 -0.804 0.804", "Ir 3.047 -0.834 -2.234", "Ir -3.047 -0.834 -2.234", "Ir -3.047 2.234 0.834", "Ir 3.047 2.234 0.834", "Al 1.898 -2.429 2.429", "Al -1.898 -2.429 2.429", "Al -1.508 3.713 -0.686", "Al 1.508 0.686 -3.713", "Al 1.508 3.713 -0.686", "Al -1.508 0.686 -3.713", "Ir 0 -4.001 0.757", "Ir 0 -0.757 4.001", "Ir 0 2.202 3.81", "Ir 0 -3.81 -2.202"]}, "Al begun between the sites, with a host atom displaced": {"place in the crystal, Å": [0.717, 0.717, 1.497], "nearest atoms, from there": ["Al 0 0 0", "Al 1.56 1.56 0", "Ir -0.827 -0.827 -1.897", "Ir -0.827 -0.827 1.897", "Al -2.346 0.766 0", "Al 0.766 -2.346 0", "Ir 2.191 -0.632 -1.488", "Ir 2.191 -0.632 1.488", "Ir -0.632 2.191 -1.488", "Ir -0.632 2.191 1.488", "Al -2.107 -2.107 0", "Al 0.779 0.779 3.114", "Al 0.779 0.779 -3.114", "Ir 2.386 2.386 -1.897", "Ir 2.386 2.386 1.897", "Al 0.803 -2.233 3.074", "Al 0.803 -2.233 -3.074", "Al -2.233 0.803 3.074", "Al -2.233 0.803 -3.074", "Al 3.905 0.792 0", "Al 0.792 3.905 0", "Ir -0.725 -3.731 1.542", "Ir -3.731 -0.725 -1.542", "Ir -3.731 -0.725 1.542", "Ir -0.725 -3.731 -1.542", "Al 3.721 -2.162 0", "Al -2.162 3.721 0"]}, "a vacancy on the Ir site": {"place in the crystal, Å": [0.0, 0.0, 0.0], "nearest atoms, from there": ["Al 1.417 -1.417 -1.417", "Al -1.417 1.417 1.417", "Al 1.417 1.417 1.417", "Al 1.417 1.417 -1.417", "Al 1.417 -1.417 1.417", "Al -1.417 -1.417 -1.417", "Al -1.417 -1.417 1.417", "Al -1.417 1.417 -1.417", "Ir 3.02 0 0", "Ir -3.02 0 0", "Ir 0 0 3.02", "Ir 0 0 -3.02", "Ir 0 3.02 0", "Ir 0 -3.02 0", "Ir 0 2.99 -2.99", "Ir 0 -2.99 2.99", "Ir 0 -2.99 -2.99", "Ir 2.99 2.99 0", "Ir 2.99 -2.99 0", "Ir 2.99 0 2.99", "Ir 2.99 0 -2.99", "Ir -2.99 0 2.99", "Ir -2.99 2.99 0", "Ir 0 2.99 2.99", "Ir -2.99 -2.99 0", "Ir -2.99 0 -2.99"]}, "a vacancy on the Al site": {"place in the crystal, Å": [1.497, 1.497, 1.497], "nearest atoms, from there": ["Ir 1.501 -1.501 -1.501", "Ir 1.501 1.501 -1.501", "Ir 1.501 -1.501 1.501", "Ir -1.501 -1.501 -1.501", "Ir -1.501 -1.501 1.501", "Ir -1.501 1.501 -1.501", "Ir -1.501 1.501 1.501", "Ir 1.501 1.501 1.501", "Al 2.927 0 0", "Al -2.927 0 0", "Al 0 0 2.927", "Al 0 0 -2.927", "Al 0 2.927 0", "Al 0 -2.927 0", "Al 0 2.979 -2.979", "Al 0 -2.979 2.979", "Al 0 -2.979 -2.979", "Al 2.979 2.979 0", "Al 2.979 -2.979 0", "Al 2.979 0 2.979", "Al 2.979 0 -2.979", "Al -2.979 0 2.979", "Al -2.979 2.979 0", "Al 0 2.979 2.979", "Al -2.979 -2.979 0", "Al -2.979 0 -2.979"]}, "Ir on the Al site": {"place in the crystal, Å": [1.497, 1.497, 1.497], "nearest atoms, from there": ["Ir 0 0 0", "Ir 1.537 -1.537 -1.537", "Ir 1.537 1.537 -1.537", "Ir 1.537 -1.537 1.537", "Ir -1.537 -1.537 -1.537", "Ir -1.537 -1.537 1.537", "Ir -1.537 1.537 -1.537", "Ir -1.537 1.537 1.537", "Ir 1.537 1.537 1.537", "Al 2.947 0 0", "Al -2.947 0 0", "Al 0 0 2.947", "Al 0 0 -2.947", "Al 0 2.947 0", "Al 0 -2.947 0", "Al 0 3.002 -3.002", "Al 0 -3.002 3.002", "Al 0 -3.002 -3.002", "Al 3.002 3.002 0", "Al 3.002 -3.002 0", "Al 3.002 0 3.002", "Al 3.002 0 -3.002", "Al -3.002 0 3.002", "Al -3.002 3.002 0", "Al 0 3.002 3.002", "Al -3.002 -3.002 0", "Al -3.002 0 -3.002"]}, "Al on the Ir site": {"place in the crystal, Å": [0.0, 0.0, 0.0], "nearest atoms, from there": ["Al 0 0 0", "Al 1.526 -1.526 -1.526", "Al -1.526 1.526 1.526", "Al 1.526 1.526 1.526", "Al 1.526 1.526 -1.526", "Al 1.526 -1.526 1.526", "Al -1.526 -1.526 -1.526", "Al -1.526 -1.526 1.526", "Al -1.526 1.526 -1.526", "Ir 2.943 0 0", "Ir -2.943 0 0", "Ir 0 0 2.943", "Ir 0 0 -2.943", "Ir 0 2.943 0", "Ir 0 -2.943 0", "Ir 0 3.002 -3.002", "Ir 0 -3.002 3.002", "Ir 0 -3.002 -3.002", "Ir 3.002 3.002 0", "Ir 3.002 -3.002 0", "Ir 3.002 0 3.002", "Ir 3.002 0 -3.002", "Ir -3.002 0 3.002", "Ir -3.002 3.002 0", "Ir 0 3.002 3.002", "Ir -3.002 -3.002 0", "Ir -3.002 0 -3.002"]}}, "run_times": ["r²SCAN relaxation of the perfect crystal (2 atoms): 7 s on 8 vCPUs (AMD EPYC).", "r²SCAN relaxations from several starts, without symmetry, in the DFT code, 6 runs (63 to 65 atoms): 224 to 631 s each on 16 vCPUs (AMD EPYC).", "r²SCAN search for lower electronic states in the DFT code, 6 runs (63 to 65 atoms): 135 to 286 s each on 16 vCPUs (AMD EPYC).", "PBEsol stresses of the perfect crystal, for its volume, in the DFT code (2 atoms): 11 s on 8 vCPUs (AMD EPYC).", "PBEsol search for lower electronic states in the DFT code, 6 runs (63 to 65 atoms): 53 to 117 s each on 16 vCPUs (AMD EPYC).", "RPBE stresses of the perfect crystal, for its volume, in the DFT code (2 atoms): 11 s on 8 vCPUs (AMD EPYC).", "RPBE search for lower electronic states in the DFT code, 6 runs (63 to 65 atoms): 55 to 119 s each on 16 vCPUs (AMD EPYC).", "r²SCAN relaxation, 6 runs (215 to 217 atoms): 66 to 382 s each on 16 vCPUs (AMD EPYC).", "r²SCAN residual resistivity in the DFT code, 16 runs (63 to 217 atoms): 20 to 879 s each on 16 vCPUs (AMD EPYC).", "PBEsol residual resistivity in the DFT code, 6 runs (215 to 217 atoms): 161 to 418 s each on 16 vCPUs (AMD EPYC).", "RPBE residual resistivity in the DFT code, 6 runs (215 to 217 atoms): 174 to 645 s each on 16 vCPUs (AMD EPYC).", "LAK stresses of the perfect crystal, for its volume, in the DFT code (2 atoms): 12 s on 8 vCPUs (AMD EPYC).", "LAK residual resistivity in the DFT code, 5 runs (215 to 217 atoms): 194 to 668 s each on 16 vCPUs (AMD EPYC).", "r²SCAN+SOC residual resistivity in the DFT code, 6 runs (63 to 65 atoms): 154 to 469 s each on 16 vCPUs (AMD EPYC).", "r²SCAN single point on the perfect supercell in the DFT code, 2 runs (64 to 216 atoms): 9 to 33 s each on 16 vCPUs (AMD EPYC).", "PBEsol single point on the perfect supercell in the DFT code (216 atoms): 27 s on 16 vCPUs (AMD EPYC).", "RPBE single point on the perfect supercell in the DFT code (216 atoms): 29 s on 16 vCPUs (AMD EPYC).", "r²SCAN stresses of the perfect crystal, for its volume, in the DFT code (2 atoms): 9 s on 8 vCPUs (AMD EPYC).", "LAK residual resistivity in the DFT code, in which at least one calculation stopped for want of memory: 338 s on 16 vCPUs (AMD EPYC).", "LAK residual resistivity in the DFT code (217 atoms): 35 s on one H200."]}